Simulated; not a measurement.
{"step": "cyclo[CH2CH2CH2CHCH]* → cyclo[CH2CH2CHCHCH]* + H*", "face": "Co(0001)", "about": "Part of a network of reactions for the thermal atomic layer deposition of Co on itself. The slab was cut from the crystal at rev-vdW-DF2's lattice (a = 2.478, c = 4.003 Å), and is 6.0 Å thick, with its lowest 50% of atoms held. It's a magnet in rev-vdW-DF2, with up to 1.7 μB on an atom, and the learned potentials that proposed its structures take no spin. In rev-vdW-DF2's tests of this slab with Cl, CO and an adatom, a finer k-mesh than the energies' moved an energy of adsorption by up to 0.02 eV (1.2%), a wider cell (where the site was the same) by 0.01 eV (0.7%), and more held layers by 0.02 eV (0.9%), where the percentages are of those energies' mean size. r²SCAN+rVV10 makes the clean slab a stronger magnet than rev-vdW-DF2 does (1.80 μB an atom against 1.67), and can stand apart on it: counted from CH₄ and H₂, it puts a C atom 0.67 eV higher, against at most 0.13 on the pure metals without spin.", "method": "Plane-wave PAW DFT in our DFT code. rev-vdW-DF2 made the structures and vibrations, from starts that learned potentials proposed, and r²SCAN+rVV10, optB88-vdW and RPBE are single points on those structures. optB88-vdW is close kin to rev-vdW-DF2, so their agreement shows little, and RPBE has no dispersion, so it binds large fragments too weakly. A star marks what is adsorbed. Each fragment is alone in its cell on a clean face, where a film that grows is crowded and rough. Energies are electronic, with no zero-point energy unless they say so. The slab is Co64, with its lowest 32 atoms held, in a cell of 0.85 nm² by 22.5 Å, with a dipole correction. Its k-mesh is 2×2 shifted for structures and 3×3 shifted for energies, which are extrapolated from a Gaussian smearing of 0.2 eV. Each energy had a search for lower electronic states. rev-vdW-DF2's also tested for a magnet, and the other methods have spin only where it found one. Wavenumbers are with the slab held still, so by the reduced mass the stretch of a bond to one of its atoms is too low, by up to about half where that atom is much the lighter. Reactants and products are each at their lowest found, and apart, from runs that aren't among those timed here. Free molecules and solids were relaxed in rev-vdW-DF2 too, in cells and meshes of their own, and each method has one cutoff for them and the slab. Atoms count as bonded within 1.22 times the sum of their covalent radii plus 0.1 Å, and hollows of different stacking aren't told apart.", "search": "The learned potential PET-MAD began 18 scans and 40 guesses with the bonds half made, and refined the lowest, which it also tried at 24 other places. Another learned potential climbed from 32 copies of the lowest tops. DFT tried 3 of the lowest paths, and a lower one may exist. Moves between sites and conformers are taken to be faster than the step. One calculator jumped between all these structures, which is the likely cause of any warning on its trajectory's energy.", "known_errors": ["Against 15 barriers of small molecules on Ru, Rh, Ir and NiAl, derived from measurements (three are those of functionals that match molecular beams, one of them RPBE), the mean absolute error was 0.41 eV (46% of the mean size) in rev-vdW-DF2, 0.50 (55%) in r²SCAN+rVV10, 0.35 (39%) in optB88-vdW and 0.16 (18%) in RPBE. On average rev-vdW-DF2 put the 7 from the gas 0.56 eV (77%) too low, the 5 splittings on the surface 0.29 eV (31%) too low and the 3 recombinations 0.28 eV (22%) too high. In rev-vdW-DF2, 29 differences between them of over 0.2 eV (0.87 on average) were 58% off, and 86% had the right sign. So rev-vdW-DF2 missed our pass mark (0.2 eV and 25%, with differences under 50% off and 85% right in sign). RPBE met it. Trends between faces are barely tested. No measured case had a halogen, a precursor or a large ligand, or was on Mo or a silicide.", "A random 162 steps were searched again on PET-MAD alone, about three times as hard and from another seed. In rev-vdW-DF2 its top was over 0.1 eV lower (about 14% of a typical barrier) in 24, and that much higher in 11. Only 10 of the lower ones were converged saddles that lead to the products, and those were at most 0.5 eV lower.", "As a test of the program alone, VASP made r²SCAN+rVV10 single points on the same structures for 1099 steps of smaller fragments without spin. Its barriers differed from our DFT code's by a mean 0.004 eV (0.6% of their mean size), and by at most 0.03."], "outcome": "The top is a saddle that was converged on DFT's forces, with a negative curvature along its mode. DFT relaxations from its two sides gave the structures before and after it. Those could stop at 0.05 eV/Å, so either may be a shelf and no true minimum.", "top_above_the_reactants_eV": {"rev-vdW-DF2": 0.41, "r²SCAN+rVV10": 0.56, "optB88-vdW": 0.47, "RPBE": 0.61, "range": "0.20 eV, 39% of their mean size (0.15 eV without RPBE)"}, "top_above_the_free_molecule_eV": {"rev-vdW-DF2": -0.75, "r²SCAN+rVV10": -0.79, "optB88-vdW": -0.59, "RPBE": 0.82, "range": "1.61 eV, 218% of their mean size (0.20 eV without RPBE)", "signs": "differ, but only by RPBE's"}, "reaction_energy_eV": {"rev-vdW-DF2": -0.08, "r²SCAN+rVV10": 0.0, "optB88-vdW": -0.04, "RPBE": 0.14, "range": "0.22 eV, of values near zero (0.08 eV without RPBE)", "signs": "differ, but only by RPBE's"}, "rates": {"about": "By transition-state theory, at kT/h over the highest in free energy of the top and the two sides, with no tunnelling, diffusion or count of equivalent paths. Where two fragments meet, a constant is per site, and is to be multiplied by both coverages. The adsorbate's atoms vibrate harmonically on a rigid slab, with imaginary modes and those under 50 cm⁻¹ raised to that, which understates the entropy of what is loosely bound.", "°C": [200, 300, 400], "forward": {"rev-vdW-DF2_zero_point_change_to_the_top_eV": -0.16, "rev-vdW-DF2_prefactor_over_the_top_at_300_°C_per_s": "4.6e+12", "log10_rate_constant_per_s": {"rev-vdW-DF2": [9.8, 10.4, 10.8], "r²SCAN+rVV10": [8.3, 9.1, 9.7], "optB88-vdW": [9.2, 9.9, 10.4], "RPBE": [7.7, 8.6, 9.3], "range": [2.1, 1.8, 1.5], "range_without_RPBE": [1.5, 1.3, 1.1]}}, "backward": {"rev-vdW-DF2_zero_point_change_to_the_top_eV": -0.01, "rev-vdW-DF2_prefactor_over_the_top_at_300_°C_per_s": "7.2e+12", "log10_rate_constant_per_s": {"rev-vdW-DF2": [7.7, 8.6, 9.3], "r²SCAN+rVV10": [6.9, 8.0, 8.8], "optB88-vdW": [7.4, 8.4, 9.1], "RPBE": [7.9, 8.8, 9.5], "range": [1.0, 0.8, 0.7], "range_without_RPBE": [0.8, 0.6, 0.5]}}, "from_the_gas": {"about": "Of an ideal gas that is trapped at every collision, and then either leaves or takes this step, on 15 sites a nm².", "collisions_per_site_and_s_at_10_Pa": [9800.0, 8900.0, 8200.0], "log10_chance_per_collision": {"rev-vdW-DF2": [0.0, 0.0, 0.0], "r²SCAN+rVV10": [0.0, 0.0, 0.0], "optB88-vdW": [0.0, 0.0, -0.1], "RPBE": [-12.2, -10.9, -9.9], "range": [12.2, 10.9, 9.9], "range_without_RPBE": [0.0, 0.0, 0.1]}}}, "in_rev-vdW-DF2": {"apart": {"cyclo[CH2CH2CH2CHCH]*": "C to 2 Co (×2); H to 1 Co (×2)", "cyclo[CH2CH2CHCHCH]*": "C to 3 Co; C to 1 Co (×2)", "H*": "H to 3 Co"}, "along_the_path": {"before": {"eV_against_the_top_on_the_structures_mesh": -0.25, "parting_C5–H6_Å": 1.13, "bonded": "C to 1 Co; C to 2 Co"}, "top": {"eV_against_the_top_on_the_structures_mesh": 0.0, "parting_C5–H6_Å": 1.51, "bonded": "C to 1 Co (×2); C to 3 Co; H to 1 Co"}, "after": {"eV_against_the_top_on_the_structures_mesh": -0.29, "parting_C5–H6_Å": 2.29, "bonded": "C to 1 Co (×2); C to 2 Co; H to 3 Co"}}, "at_the_top": {"bonds_to_the_slab_Å": {"C1–Co(s)": [2.0], "C3–Co(s)": [2.17, 2.21, 2.3], "C5–Co(s)": [2.1], "H6–Co(s)": [1.59]}, "own_bonds_Å": {"C1–C3": 1.47, "C3–C5": 1.48, "C5–C8": 1.53, "C1–C11": 1.53, "C8–C11": 1.54}, "bader_charge_e": -0.42, "bader_charges_e": {"C1": -0.14, "C3": -0.24, "C5": -0.11, "C8": 0.05, "C11": 0.02}, "work_function_eV": {"clean": 5.21, "with_it": 4.09}, "d_band_centre_of_the_bonded_atoms_when_clean_eV": -1.39, "moment_of_the_cell_μB": {"clean": 106.89, "with_it": 105.11}, "largest_move_of_a_slab_atom_Å": 0.15, "wavenumbers_cm-1": "852i 80 98 137 203 216 302 396 480 564 668 710 773 817 880 895 908 959 993 1009 1033 1068 1127 1165 1192 1206 1228 1275 1294 1417 1427 1624 2662 2669 2925 2973 2984 3021 3026", "structure_Å": "C1 0.00 0.00 2.07; H2 0.84 -0.55 2.51; C3 0.19 1.42 1.77; H4 1.20 1.88 1.94; C5 -0.98 2.20 2.23; H6 -2.07 2.63 1.27; H7 -0.78 3.20 2.60; C8 -1.77 1.27 3.17; H9 -2.86 1.44 3.14; H10 -1.42 1.47 4.19; C11 -1.37 -0.15 2.74; H12 -1.35 -0.87 3.57; H13 -2.15 -0.57 2.04; Co(s) 0.14 -0.14 0.08; Co(s) 1.40 2.04 0.02; Co(s) -1.10 2.08 0.14"}}, "notes": ["In RPBE the reactant lies above the free molecule at this structure, so that method's rates here mean little.", "No barrier was sought between the gas and its adsorbed state."], "run_times": ["a search for a fragment's poses with the learned potential PET-MAD (77 atoms): 451 s on 16 vCPUs (AMD EPYC).", "a search for a step's saddles with the learned potential PET-MAD (77 atoms): 787 s on 16 vCPUs (AMD EPYC).", "rev-vdW-DF2 search for a saddle and its ends in our DFT code, with the learned potential PET-MAD choosing the steps, 2 runs (77 atoms): 546 to 1,265 s each on 16 vCPUs (AMD EPYC).", "rev-vdW-DF2 relaxation of a slab in our DFT code (64 atoms): 82 s on 16 vCPUs (Intel Xeon).", "rev-vdW-DF2 single point on a slab in our DFT code, with a search for lower electronic states, 3 runs (64 to 77 atoms): 138 to 294 s each on 16 vCPUs (Intel Xeon).", "r²SCAN+rVV10 single point on a slab in our DFT code, with a search for lower electronic states, 2 runs (64 to 77 atoms): 241 to 264 s each on 16 vCPUs (AMD EPYC).", "optB88-vdW single point on a slab in our DFT code, with a search for lower electronic states, 2 runs (64 to 77 atoms): 277 to 573 s each on 16 vCPUs (Intel Xeon).", "RPBE single point on a slab in our DFT code, with a search for lower electronic states, 2 runs (64 to 77 atoms): 124 to 164 s each on 16 vCPUs (AMD EPYC).", "searches for saddles and their ends with a learned potential, and not DFT (77 atoms): 17 s on one shared H100.", "rev-vdW-DF2 force constants of an adsorbate by finite differences in our DFT code, 3 runs (77 atoms): 520 to 1,880 s each on 16 vCPUs (AMD EPYC, Intel Xeon)."]}